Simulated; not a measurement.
{"formula": "Ba2LaPaO6", "space_group": "P2_1/c", "property": "refractive index and optical absorption", "method": {"name": "r²SCAN by independent particles, moved to HSE06's gap, without excitons, local fields, phonons or spin–orbit coupling", "program": "dft", "known_error": "In our tests on 54 crystals with direct gaps over 1.2 eV, it missed the refractive index measured below the gap by 3% on average, while Abbe numbers were about a quarter too high, and absorption near the edge was often only half the measured."}, "notes": ["The onsets share the error of HSE06's gap. In our three tests on gaps that end in an empty f level, HSE06 without spin–orbit coupling lay 0 to 1.1 eV above the measured optical gap.", "The remaining notes are on the crystal's structure and ground state.", "Few compounds of Pa have been made, so a missing competing phase is likelier than usual.", "Where empty 5f levels set the gap, that in r²SCAN can be far narrower than a hybrid functional's, and we haven't tested it against measurement.", "With spin–orbit coupling a gap in r²SCAN is usually too narrow, so it needn't be nearer the real one than the gap without."], "caution": "Some of these results are doubtful; see the notes after them.", "structure": {"cell": {"a": 6.307, "b": 6.345, "c": 10.91, "beta": 125.12}, "sites": [["Ba", "4e", 0.2589, 0.031, 0.7498], ["La", "2a", 0, 0, 0], ["Pa", "2d", 0.5, 0, 0.5], ["O", "4e", 0.1737, 0.0279, 0.2636], ["O", "4e", 0.2727, 0.7007, 0.0463], ["O", "4e", 0.3515, 0.225, 0.051]], "relaxed_in": "r²SCAN", "starting_structure": "a calculated one from the Alexandria database"}, "values": {"refractive_index_at_long_wavelengths": 1.93, "electronic_permittivity": 3.73, "refractive_index_at_589_nm": 1.96, "refractive_index_at_589_nm_by_polarisation": {"nearly perpendicular to the ab plane": 1.95, "along b": 1.96, "at 3° from a": 1.97}, "birefringence_at_long_wavelengths": 0.018, "birefringence_at_589_nm": 0.019, "abbe_number": 44, "onset_of_direct_absorption_at_1_per_μm_eV": 6.1, "onset_above_band_gap_eV": 0.8, "onset_of_direct_absorption_at_10_per_μm_eV": 6.43, "direct_absorption_at_589_nm_per_μm": 0, "efficiency_of_an_ideal_solar_cell_0.5_μm_thick_by_direct_absorption_percent": 0.0}, "ground_state": {"method": "r²SCAN", "program": "dft", "energy_above_hull_meV_per_atom": 0, "magnetic_order": "none"}, "notes_on_the_results": {"notes": ["Every transition is moved up by 1.63 eV, which makes the least direct gap 5.46 eV, as in HSE06. The band gap in HSE06 is 5.30 eV, and without phonons nothing is absorbed between the two.", "The transition across r²SCAN's least direct gap, at Γ, is forbidden or nearly so: its Kane energy 2|p|²/m is under 0.01 eV. The first transition at that point whose mean Kane energy is 1 eV or more lies 1.47 eV higher.", "Direct absorption that is under 1 per μm, but can still matter in a thick piece, begins at the least direct gap of 5.46 eV.", "The polarisations' onsets lie close together: their spread, from where one reaches 1 per μm to where all do, is 0.05 eV.", "Up to 12 eV, the mean ε₂, smoothed by 0.1 eV, has a peak of 7.0 at 8.6 eV.", "If p, d or f levels of Pa form a band edge, spin–orbit coupling mixes them, which can brighten a weak or forbidden transition, though not one that parity forbids. r²SCAN misplaces the f levels of La and Pa, so the transitions from or to them are unreliable.", "Spin–orbit coupling, which is left out, narrows the least direct gap by 0.39 eV, and may move the onsets by as much."]}, "run_times": {"this_property": ["HSE06 single point with band energies (20 atoms, 18 k-points, bands at 7 k-points): 2.6 min on 16 vCPUs (AMD EPYC).", "r²SCAN single point with independent-particle optics (20 atoms, 60 k-points, 219 bands, k·p interpolation between the k-points): 4.2 min on 4 vCPUs (Intel Xeon).", "r²SCAN single point with independent-particle optics (20 atoms, 60 k-points, 1 k-point for the optics, 107 empty bands): 38 s on 4 vCPUs (AMD EPYC).", "Together these used 61 vCPU-minutes."]}}